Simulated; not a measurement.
{"fragment": "I", "formula": "I", "covered_by": "Br*, 10 in the cell, or 6.5 a nm²", "face": "NbSi₂(10-12)", "about": "Part of a network of reactions for the thermal atomic layer deposition of NbSi2 on itself. The slab was cut from the crystal at rev-vdW-DF2's lattice (a = 4.810, c = 6.607 Å), and is 7.6 Å thick, with its lowest 52% of atoms held and Si outermost. In rev-vdW-DF2 it had the lowest surface energy, by only 1 to 3%, of 24 endings of 6 low-index faces that aren't polar, each in its smallest cell, at chemical potentials midway between those of the film's equilibria with its two neighbouring solids. In rev-vdW-DF2's tests of this slab with Cl, CO and an adatom, a finer k-mesh than the energies' moved an energy of adsorption by up to 0.006 eV (0.5%), a wider cell (where the site was the same) by 0.01 eV (1.0%), and more held layers by 0.03 eV (2.5%), where the percentages are of those energies' mean size.", "method": "Plane-wave PAW DFT in our DFT code. rev-vdW-DF2 made the structures and vibrations, from starts that learned potentials proposed, and r²SCAN+rVV10, optB88-vdW and RPBE are single points on those structures. optB88-vdW is close kin to rev-vdW-DF2, so their agreement shows little. RPBE has no dispersion, so it binds large fragments too weakly, to the slab and to each other. A star marks what is adsorbed. Energies are electronic, with no zero-point energy unless they say so. PET-MAD ran with D3 dispersion. The slab is Nb27Si60, with its lowest 45 atoms held, in a cell of 1.53 nm² by 22.5 Å, with a dipole correction. Its k-mesh is 2×2 shifted for structures and 3×3 shifted for energies, which are extrapolated from a Gaussian smearing of 0.2 eV. Each energy had a search for lower electronic states. rev-vdW-DF2's also tested for a magnet, and the other methods have spin only where it found one. In a bond or a structure the slab's atoms are marked (s) and the layer's (l), and z is from the slab's highest atom under the layer alone. Atoms count as bonded within 1.22 times the sum of their covalent radii plus 0.1 Å, and hollows of different stacking aren't told apart. Wavenumbers are with the slab held still, so by the reduced mass the stretch of a bond to one of its atoms is too low, by up to about half where that atom is much the lighter. The layer is held still too, so the stretch of a heavy atom's bond to one of its light atoms can be several times too low. The layer's copies are spectators, and whatever the equation names is added to them. Every structure has that same count, which stay whole on the slab but are arranged anew, and its energy is taken against the layer alone, as its own search arranged it, which needn't be the lowest way. What is added can squeeze the spectators into the rest of a small cell, which can cost more than on a wide face at this coverage. Only a metal atom that is added, bare or in a complex, may bond to spectators, and not if one of its ligands is their like. Any other bond to one counts as another species, and so as another step. Whether such a layer would form, or last at a process's temperature, isn't tested here.", "the_layer_alone_in_rev-vdW-DF2": {"copies_by_their_bonds": {"Br to 1 Nb and 1 Si": 6, "Br to 1 Si": 3, "Br to 1 Nb and 2 Si": 1}, "it_rebuilds_the_face": "It moves atoms of the slab by up to about 1.2 Å."}, "known_errors": ["Against 9 binding energies of H, O and small molecules on Ru, Rh and Ir, derived from measurements, the mean absolute error was 0.33 eV (29% of the mean size) in rev-vdW-DF2, 0.49 (43%) in r²SCAN+rVV10, 0.33 (29%) in optB88-vdW and 0.29 (25%) in RPBE. In rev-vdW-DF2, all of them were too strong. RPBE's error is mostly that of NH₃ and two alkanes, which it binds too weakly or not at all. In rev-vdW-DF2, 7 differences between them of over 0.2 eV (0.61 on average) were 25% off, and 100% had the right sign. So rev-vdW-DF2 missed our pass mark (0.2 eV and 25%, with differences under 50% off and 85% right in sign). Trends between faces are barely tested. No measured case had a halogen, a precursor or a large ligand, or was on Mo or a compound.", "That check is of clean faces. Among spectators only two values were checked, water's binding among O on Ru and CO's barrier to burning among O on Rh (with 0.44 of a layer, against the measured 0.5), and the mean absolute error was 0.18 eV (20% of the mean size) in rev-vdW-DF2, 0.33 (37%) in r²SCAN+rVV10, 0.18 (21%) in optB88-vdW and 0.27 (30%) in RPBE. These are too few for a pass.", "A lower arrangement may exist. A fragment that is no step's reactant has seldom had such a start.", "Of 161 random states and tops on covered faces, a search twice as long from another seed found one lower by over 0.1 eV for 29 (18%), by 1.12 eV at most, and only a higher one for 25. It found one for 1 of the 2 that had none.", "In 14 random cases with no spin in the narrower cells, VASP's r²SCAN+rVV10 gave the saddles' heights over their two ends within 0.008 eV of this program's on average (1.0% of their mean size), and 0.04 eV at worst."], "search": "The learned potential PET-MAD relaxed 118 starts, and then 64 changes to the lowest. Another learned potential relaxed the lowest again. DFT relaxed 5 of the proposed structures.", "reaction": "I(g) → I*", "its_energy_eV": {"covered": {"rev-vdW-DF2": -1.96, "r²SCAN+rVV10": -1.91, "optB88-vdW": -1.99, "RPBE": -1.12, "range": "0.87 eV, 50% of their mean size (0.08 eV without RPBE)", "signs": "agree"}, "clean": {"rev-vdW-DF2": -2.82, "r²SCAN+rVV10": -2.89, "optB88-vdW": -2.77, "RPBE": -2.25}}, "rise_from_the_clean_face_eV": {"rev-vdW-DF2": 0.85, "r²SCAN+rVV10": 0.97, "optB88-vdW": 0.79, "RPBE": 1.13, "range": "0.34 eV, 36% of their mean size (0.18 eV without RPBE)", "signs": "agree"}, "in_rev-vdW-DF2": {"bonded": "I to 1 Nb and 1 Si", "bonded_on_the_clean_face": "I to 1 Nb and 1 Si", "bonds_to_the_slab_Å": {"I1–Si(s)": [2.57], "I1–Nb(s)": [2.96]}, "bader_charge_e": -0.36, "work_function_eV": {"the_layer_alone": 4.99, "with_it": 5.09}, "wavenumbers_cm-1": "61 82 126", "to_the_nearest_spectators_Å": ["I1–Br(l) 3.72", "I1–Br(l) 3.73", "I1–Br(l) 4.31"], "structure_Å": "I1 0.00 0.00 1.57; Nb(s) 1.23 0.09 -1.12; Si(s) -1.10 -1.17 -0.44; Br(l) -3.55 0.92 0.92; Br(l) 2.47 -2.76 2.05; Br(l) -0.46 4.24 0.96"}, "notes_on_the_results": {"doubts": ["I*, with the layer, moves an atom of the slab by about 1.21 Å, so it doesn't simply lie on the face as that was cut."]}, "run_times": ["a search for a fragment's layers with the learned potential PET-MAD (109 atoms): 3,248 s on 16 vCPUs (AMD EPYC).", "anneals by molecular dynamics, and relaxations with a learned potential, and not DFT (97 atoms): 101 s on one shared H100.", "relaxations with a learned potential, and not DFT, 2 runs (97 to 98 atoms): 2 s each on one shared H100.", "rev-vdW-DF2 relaxation of a slab in our DFT code, 9 runs (97 to 98 atoms): 72 to 143 s each on 16 vCPUs (AMD EPYC, Intel Xeon).", "rev-vdW-DF2 single point on a slab in our DFT code, with a search for lower electronic states, 5 runs (97 to 98 atoms): 21 to 398 s each on 16 vCPUs (AMD EPYC, Intel Xeon).", "a search for a fragment's poses with the learned potential PET-MAD (88 atoms): 99 s on 16 vCPUs (AMD EPYC).", "a search for a fragment's poses among spectators with the learned potential PET-MAD (98 atoms): 341 s on 16 vCPUs (AMD EPYC).", "r²SCAN+rVV10 single point on a slab in our DFT code, with a search for lower electronic states, 2 runs (97 to 98 atoms): 127 to 138 s each on 16 vCPUs (AMD EPYC).", "optB88-vdW single point on a slab in our DFT code, with a search for lower electronic states, 2 runs (97 to 98 atoms): 47 to 63 s each on 16 vCPUs (AMD EPYC).", "RPBE single point on a slab in our DFT code, with a search for lower electronic states, 2 runs (97 to 98 atoms): 31 to 48 s each on 16 vCPUs (AMD EPYC).", "rev-vdW-DF2 force constants of an adsorbate by finite differences in our DFT code (98 atoms): 62 s on 16 vCPUs (AMD EPYC)."]}